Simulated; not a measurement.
{"formula": "K2CdO2", "space_group": "Pbcn", "property": "point defect", "of": {"defect": "K on Cd's site"}, "method": {"name": "HSE06 supercell at one k-point, with the atoms held where r²SCAN left them after a search in PBEsol, and corrected for its size", "program": "VASP 6.6.1, with our DFT code for the band gap and the permittivities, and pydefect 0.10.1 for the correction", "known_error": "This sort of defect wasn't checked systematically, but donors' levels deeper than 0.1 eV were 0.3 eV from measured ones on average, and anion vacancies' 0.5 eV; it binds localised holes less deeply than our study in r²SCAN, by up to 2 eV in the widest gaps."}, "notes": ["Charges from +3 to −1 were calculated, in a supercell of 80 atoms whose images lie 12.3 Å apart. There, at one mean-value k-point, away from Γ, VASP relaxed 15 defect structures with PBEsol, and then, with r²SCAN, the best at each charge that the defect held. A relaxation stops, often at its first step in the second functional, once it is predicted to gain under 4 meV more in the first or 8 meV in the second, and that gain is counted. One that runs out of steps may have up to 50 meV left. The size correction (after Kumagai and Oba) uses a static permittivity of 8.4 to 11.5 by axis.", "The remaining notes are on the crystal's structure and ground state.", "The gap of an oxide of Zn, Cd, In or tetravalent Sn in r²SCAN is often half the real one."], "caution": "Some of these results are doubtful; see the notes after them.", "structure": {"cell": {"a": 9.974, "b": 6.173, "c": 6.196}, "sites": [["K", "8d", 0.1554, 0.102, 0.1087], ["Cd", "4c", 0, 0.5388, 0.25], ["O", "8d", 0.0992, 0.3003, 0.4794]], "relaxed_in": "r²SCAN", "starting_structure": "a measured one from the Crystallography Open Database"}, "values": {"stable_charges": null, "transition_levels": null}, "ground_state": {"method": "r²SCAN", "program": "our DFT code", "energy_above_hull_meV_per_atom": 0, "magnetic_order": "none"}, "notes_on_the_results": {"notes": ["VASP then ran HSE06 on three of the defect's structures and on the perfect cell, with the atoms held. Those are the states that were stable in r²SCAN or might become so, and the hybrid hasn't tested any other charge. The valence-band top is the perfect cell's highest level, moved by r²SCAN's step from its k-point to the true top, and the gap of 2.7 eV is HSE06's by our DFT code.", "Its levels in HSE06 aren't settled, since not every run finished soundly.", "Counting from the valence-band top, the study from r²SCAN's energies, in the same gap, has (0/−1) at 1.29 eV. That study's energy at a charge of 0 isn't plain r²SCAN's, whose self-interaction tends to spread a carrier. The trapped hole's energy is taken from its orbital, as calculated in the same structure without that carrier.", "These further numbers aren't settled. By HSE06's own states, at 0 and −1, (0/−1) lies 0.78 eV above the valence-band top.", "The remaining notes are on the crystal's structure and ground state.", "Learned potentials relaxed some other structures of this formula and put them higher, and DFT didn't calculate them, so one may still be lower."]}, "run_times": {"this_property": ["Our DFT code, r²SCAN single point (20 atoms, 24 k-points): 21 s on 4 vCPUs (Intel Xeon).", "Our DFT code, HSE06 single point (20 atoms, 24 k-points): 69 s on 16 vCPUs (AMD EPYC).", "Our DFT code, r²SCAN single point with band energies (20 atoms, 75 k-points, bands at 4 k-points): 37 s on 4 vCPUs (Intel Xeon).", "Our DFT code, r²SCAN DFPT Γ-point phonons, permittivity and Born charges with their ground state (20 atoms, 36 k-points, further k-points of its own for the field's response): 97 s on 16 vCPUs (AMD EPYC).", "pydefect, finite-size charge corrections, 23 runs: 2 to 5 s each on 4 vCPUs, summing to 60 s.", "Its runs, timed or not, include those on the perfect crystal, and the semilocal search for the defect's structures."]}}